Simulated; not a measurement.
{"formula": "Cu12Sb4S13", "space_group": "I-43m", "property": "the elastic constants, and the bulk, shear and Young's moduli, in a hybrid", "method": {"name": "small strains in a hybrid, starting from the crystal as relaxed in PBE0", "program": "dft", "run_in": "PBE0", "in_general": "The crystal is strained slightly along each independent direction, in the hybrid that relaxed it and its own magnetic order. Each cell's atoms are relaxed on a coarse k-mesh, and r²SCAN's change of stress on a fine one corrects for that, except in a magnetic or correlated insulator, or where a strain nearly closes r²SCAN's gap. The moduli are Hill's means at 0 K. The DFT code relaxes the crystal and each strained cell's atoms, and gives the stresses. Our own scripts combine them and fit the constants."}, "values": {"bulk_modulus_in_GPa": null, "shear_modulus_in_GPa": null, "Young's_modulus_in_GPa": null}, "structure": {"cell": {"a": 10.39}, "sites": [["Cu", "12d", 0.25, 0.5, 0], ["Cu", "12e", 0.2206, 0, 0], ["Sb", "8c", 0.2324, 0.2324, 0.2324], ["S", "2a", 0, 0, 0], ["S", "24g", 0.1166, 0.1166, 0.6361]], "relaxed_in": "PBE0", "starting_structure": "a measured one from the Crystallography Open Database"}, "notes_on_the_results": {"notes": ["There are no elastic constants in PBE0. The strained cells are first relaxed in r²SCAN, from the hybrid's structure. There a strain of about 2% moves atoms by up to 0.41 Å, too far for the stresses to be taken as linear in it. So in that functional, and at that lattice, the crystal is very soft along that motion, or unstable."]}, "run_times": {"this_calculation": ["r²SCAN relaxation in a fixed cell for the elastic constants, 3 runs (29 atoms, 7×7×7 k-mesh, spin-polarised): from 5.4 min (6 steps) to 36 min (11 steps) on 16 vCPUs (AMD EPYC), summing to 71 min."]}}